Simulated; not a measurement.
{"formula": "BaEr2CoO5", "space_group": "Immm", "property": "electric field gradients and quadrupole couplings", "method": {"name": "r²SCAN+U (U = 2.3 eV on Co)", "program": "our DFT code", "known_error": "In our tests on 74 crystals, none a known magnet or with a U, 83 quadrupole couplings lay typically 10% from the measured ones, but small ones can be far off, and in four salts with nearly degenerate d orbitals Fe's Mössbauer splittings were mostly 1.6 to 3 times too large."}, "notes": ["The gradients are for atoms at rest. Vzz is the tensor's principal value of largest size. A coupling is the size of eQVzz/h, for the isotope's tabulated quadrupole moment Q (Stone, IAEA, INDC(NDS)-0833, 2021). A site's number counts its element's sites in the structure's order.", "The gradients are those of the magnetic state, whose order, uneven filling of the orbitals or slight distortion can give a site a gradient or an asymmetry that the structure's symmetry forbids. Where it makes a site's atoms differ, the largest is given. An NQR line leaves out the hyperfine field of that order, which would split it.", "Any hyperfine field from the 4f moments of Er is left out.", "The remaining notes are on the crystal's structure and ground state.", "A real form can lie above another if it is made at high pressure or temperature. DFT can also misrank two forms, as r²SCAN puts rutile above anatase, and hcp Co above bcc.", "Er is calculated as trivalent, with its 4f electrons held in the core, so their moment and levels are left out. Its PAW file is pslibrary's, regenerated with an added f projector that was set by agreement with VASP.", "In our tests on oxides, the gap in r²SCAN with a U missed measured ones by 0.5 eV on average, and was about as often too wide as too narrow.", "r²SCAN+U can choose the wrong magnetic order, or give one to a crystal that really has none."], "caution": "Some of these results are doubtful; see the notes after them.", "values": {"sites": {"Ba": {"Vzz_1e21_V_per_m2": -10.2, "asymmetry": 0.42, "isotope": "137Ba", "quadrupole_coupling_size_MHz": 58.5, "highest_NQR_line_MHz": 30.1}, "Er": {"Vzz_1e21_V_per_m2": null}, "Co": {"Vzz_1e21_V_per_m2": 13.5, "asymmetry": 0.16, "Vzz_axis": "along b", "isotope": "59Co", "quadrupole_coupling_size_MHz": 137, "highest_NQR_line_MHz": 29.2}, "O1": {"Vzz_1e21_V_per_m2": -3.51, "asymmetry": 0.9, "isotope": "17O", "quadrupole_coupling_size_MHz": 2.18, "highest_NQR_line_MHz": 0.585}, "O2": {"Vzz_1e21_V_per_m2": -1.34, "asymmetry": 0.13, "isotope": "17O", "quadrupole_coupling_size_MHz": 0.83, "highest_NQR_line_MHz": 0.248}}}, "structure": {"cell": {"a": 3.73, "b": 5.725, "c": 11.378}, "sites": [["Ba", "2a", 0, 0, 0], ["Er", "4j", 0.5, 0, 0.2963], ["Co", "2c", 0.5, 0.5, 0], ["O", "2d", 0.5, 0, 0.5], ["O", "8l", 0, 0.2405, 0.3478]], "relaxed_in": "r²SCAN+U (U = 2.3 eV on Co)", "starting_structure": "a measured one from the Crystallography Open Database"}, "ground_state": {"method": "r²SCAN+U", "program": "our DFT code", "energy_above_hull_meV_per_atom": 17, "magnetic_order_without_4f_moments": "antiferromagnetic"}, "notes_on_the_results": {"notes": ["In 10²¹ V/m², Vzz comes out as −11.2 (asymmetry 0.74) at Er. That isn't given as a value, since the 4f electrons are frozen as a round shell, which leaves out their own gradient.", "By Löwdin's projections, Co's d orbitals hold 7.27 electrons, and dxy + dx²−y² − (dxz + dyz)/2 − dz² is +0.18, with z along the axis of Vzz. These counts move charge from anions to cations, so they compare only between sites with like neighbours, and to about 0.03 electron. A positive imbalance makes Vzz more positive, but uneven p orbitals, which aren't counted, often outweigh it.", "Where the asymmetry is near 1, Vzz's sign and axis say little.", "The remaining notes are on the crystal's structure and ground state.", "The crystal lies 17 meV per atom above another structure of this formula, a measured one (COD 2002618) in space group Pnma.", "The electrons with a U may settle in several states, and this is the lowest that a search found in this cell."]}, "run_times": {"this_property": ["Our DFT code, r²SCAN+U single point with electric field gradients (18 atoms, 200 k-points, spin-polarised): 19 s on 16 vCPUs (AMD EPYC).", "Our DFT code, r²SCAN+U single point (18 atoms, 200 k-points, spin-polarised): 17 s on 16 vCPUs (AMD EPYC).", "Together these used 9.6 vCPU-minutes."]}}